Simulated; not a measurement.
{"formula": "Li2SO4·H2O", "space_group": "P2_1", "property": "relaxed structure and ground state", "method": {"name": "r²SCAN0", "program": "dft", "in_general": "The crystal is relaxed with density functional theory in a plane-wave PAW code, using r²SCAN0, a hybrid of r²SCAN with a quarter of exact exchange, with spin. DFT starts from a learned potential's guess (PET-MAD or PET-OMat) where that lies near the starting structure, and from the starting structure too where the guess goes far. A few collinear magnetic orders are tried wherever a moment survives, and the relaxation keeps the starting symmetry unless such an order lowers it. All this is at 0 K, for perfectly ordered crystals, without zero-point energy, spin–orbit coupling, a Hubbard U or long-range dispersion forces. Here r²SCAN relaxes each crystal first and searches its magnetic orders. r²SCAN0 then relaxes it again on a coarser k-mesh, and its energy is corrected to the usual mesh by the change that r²SCAN shows between the two. In HSE06, where we tested it, that leaves an error of about 2 meV per atom in an insulator, and up to 20 in a metal. Where both functionals give a crystal no moments and a gap of over 0.15 eV, and r²SCAN shows that the coarser mesh displaces its structure, that is corrected in the same way."}, "structure": {"cell": {"a": 5.427, "b": 4.799, "c": 8.095, "beta": 107.22}, "sites": [["Li", "2a", 0.0585, 0, 0.3957], ["Li", "2a", 0.1947, 0.51, 0.0063], ["H", "2a", 0.4687, 0.8915, 0.3138], ["H", "2a", 0.4935, 0.6332, 0.5498], ["S", "2a", 0.2087, 0.0125, 0.7922], ["O", "2a", 0.066, 0.1243, 0.6216], ["O", "2a", 0.1024, 0.1335, 0.9233], ["O", "2a", 0.1749, 0.7086, 0.7899], ["O", "2a", 0.4127, 0.9643, 0.4077], ["O", "2a", 0.4804, 0.0856, 0.8301]], "relaxed_in": "r²SCAN0", "starting_structure": "a measured one from the Crystallography Open Database", "before_relaxation": {"space_group": "P2_1", "cell": {"a": 5.454, "b": 4.857, "c": 8.173, "beta": 107.37}, "sites": [["Li", "2a", 0.0609, 0, 0.3943], ["Li", "2a", 0.1967, 0.5103, 0.0062], ["H", "2a", 0.4673, 0.9042, 0.3082], ["H", "2a", 0.4955, 0.643, 0.5634], ["S", "2a", 0.2076, 0.0134, 0.7922], ["O", "2a", 0.0662, 0.1273, 0.6217], ["O", "2a", 0.1003, 0.1364, 0.9217], ["O", "2a", 0.169, 0.7148, 0.7896], ["O", "2a", 0.4127, 0.9854, 0.397], ["O", "2a", 0.478, 0.0844, 0.8297]]}}, "values": {"volume_Å3_per_atom": 10.07, "density_g_per_cm3": 2.11, "formation_energy_eV_per_atom": -1.787, "band_gap_eV": 8.89, "least_direct_gap_eV": 8.89, "magnetic_order": "none"}, "measured": ["Measured at an unlisted temperature: a = 5.454 Å, b = 4.857 Å, c = 8.173 Å and β = 107.37° (Smith et al., The Journal of Chemical Physics, 1968; COD 1008190). The relaxed volume is 2.5% smaller. In the measured cell, the relaxed fractional coordinates put every atom within 0.12 Å of its measured place."], "notes_on_the_results": {"notes": ["Relaxed Li₂SO₄·H₂O: space group P2_1, 20 atoms in the primitive cell, 10.07 Å³ per atom, 2.11 g/cm³", "Neighbours: Li1 and Li2 have 4 O at 1.90 to 1.97 Å [LiO₄ tetrahedron, angles 102 to 121°]. H1 and H2 have 1 O at 0.96 Å, and face 1 O at 1.93 to 1.94 Å (O–H···O 152 to 155°). S has 4 O (1 at 1.46 and 3 at 1.47 Å). O1, O2 and O3 have 1 S at 1.47 Å and 2 Li at 1.91 to 1.97 Å. O4 has 2 H at 0.96 Å (109° apart) and 1 Li at 1.90 Å. O5 has 1 S at 1.46 Å and 1 Li at 1.90 Å. The shortest Li–Li distance is 3.11 Å.", "Formation energy: −1.787 eV per atom, from bcc Li (space group Im-3m), H₂ molecules, orthorhombic S₈ (space group Fddd) and O₂ molecules.", "Magnetism: no moments.", "r²SCAN had relaxed the crystal to 10.23 Å³ per atom.", "Band gap (r²SCAN0): 8.89 eV, direct, at Γ. On this structure r²SCAN's gap is 6.57 eV, and direct."]}, "run_times": {"this_calculation": ["r²SCAN single point, 2 runs (20 atoms): 4 s (18 k-points) and 23 s (48 k-points, spin-polarised) on 4 vCPUs (AMD EPYC).", "r²SCAN single point, 2 runs (20 atoms, 192 k-points): 4 to 5 s each on 16 vCPUs (AMD EPYC).", "r²SCAN relaxation (20 atoms, 48 k-points, 8 steps): 15 s on 16 vCPUs (AMD EPYC).", "r²SCAN0 relaxation (20 atoms, 18 k-points, 6 steps): 1.8 min on 16 vCPUs (AMD EPYC).", "r²SCAN single point with band energies (20 atoms, 48 k-points, bands at 120 k-points): 9 s on 16 vCPUs (AMD EPYC).", "r²SCAN single point with band energies (20 atoms, 48 k-points, bands at 27 k-points): 13 s on 4 vCPUs (AMD EPYC).", "r²SCAN0 single point with band energies (20 atoms, 24 k-points, bands at 3 k-points): 42 s on 16 vCPUs (Intel Xeon).", "Together these used 51 vCPU-minutes."]}}